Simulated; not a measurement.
{"formula": "Zn4Si2O7(OH)2·H2O", "space_group": "Imm2", "property": "relaxed structure and ground state", "method": {"name": "LAK", "program": "VASP 6.6.1", "in_general": "The crystal is relaxed with density functional theory in VASP, a plane-wave PAW code, using LAK, a meta-GGA functional, with spin. DFT starts from a learned potential's guess (PET-MAD or PET-OMat) where that lies near the starting structure, and from the starting structure too where the guess goes far. A few collinear magnetic orders are tried wherever a moment survives, and the relaxation keeps the starting symmetry unless such an order lowers it. All this is at 0 K, for perfectly ordered crystals, without zero-point energy, spin–orbit coupling, a Hubbard U or long-range dispersion forces. VASP gives the energies, forces and stresses, and our own optimiser moves the atoms and the cell, with the stress corrected for the finite cutoff."}, "notes": ["Its formula, as written here, counts as 2 formula units."], "structure": {"cell": {"a": 8.429, "b": 10.797, "c": 5.134}, "sites": [["Zn", "8e", 0.204, 0.1626, 0], ["H", "4c", 0.3794, 0, 0.1738], ["H", "4c", 0.4113, 0, 0.6495], ["Si", "4d", 0, 0.1454, 0.5067], ["O", "2a", 0, 0, 0.5921], ["O", "2b", 0, 0.5, 0.0288], ["O", "4c", 0.3066, 0, 0.0281], ["O", "4d", 0, 0.1642, 0.194], ["O", "8e", 0.1595, 0.2044, 0.6339]], "relaxed_in": "LAK", "starting_structure": "a measured one from the Crystallography Open Database", "before_relaxation": {"space_group": "Imm2", "cell": {"a": 8.367, "b": 10.73, "c": 5.115}, "sites": [["Zn", "8e", 0.2047, 0.1613, 0], ["H", "4c", 0.374, 0, 0.1904], ["H", "4c", 0.4256, 0, 0.6432], ["Si", "4d", 0, 0.1465, 0.5076], ["O", "2a", 0, 0, 0.5912], ["O", "2b", 0, 0.5, 0.0195], ["O", "4c", 0.305, 0, 0.041], ["O", "4d", 0, 0.1669, 0.1938], ["O", "8e", 0.1602, 0.2055, 0.6362]]}}, "values": {"volume_Å3_per_atom": 11.68, "density_g_per_cm3": 3.42, "formation_energy_eV_per_atom": -1.944, "band_gap_eV": 3.72, "least_direct_gap_eV": 3.91, "magnetic_order": "none"}, "measured": ["Measured at an unlisted temperature: a = 8.367 Å, b = 10.730 Å and c = 5.115 Å (Zeitschrift für Kristallographie, 1977; COD 9008269). The relaxed volume is 1.8% larger. In the measured cell, the relaxed fractional coordinates put every atom but H within 0.06 Å of its measured place, and every H within 0.13 Å. A measured place of H is often rough, above all where it was found with X-rays, which hardly see H and put it too near the atom that it is bonded to."], "notes_on_the_results": {"notes": ["Relaxed Zn₄Si₂O₇(OH)₂·H₂O (its formula unit is taken as Zn₂H₂SiO₅): space group Imm2, 20 atoms in the primitive cell, 11.68 Å³ per atom, 3.42 g/cm³", "Neighbours: Zn has 4 O (2 at 1.96, 1 at 1.97 and 1 at 1.99 Å) [ZnO₄ tetrahedron]. H1 and H2 have 1 O at 0.97 Å, and face 1 O at 2.09 to 2.13 Å (O–H···O 154 to 170°). Si has 4 O (3 at 1.62 and 1 at 1.63 Å) [SiO₄ tetrahedron, angles 106 to 113°]. O1 has 2 Si at 1.63 Å (149° apart). O2 has 2 H at 0.97 Å (101° apart). O3 has 1 H at 0.97 Å and 2 Zn at 1.96 Å (Zn–O–Zn 127°). O4 and O5 have 1 Si at 1.62 Å and 2 Zn at 1.96 to 1.99 Å. The shortest Zn–Si distance is 3.07 Å, Si–Si 3.14 Å and Zn–Zn 3.28 Å.", "Formation energy: −1.944 eV per atom, from hcp Zn (space group P6_3/mmc), H₂ molecules, Si (space group Fd-3m) and O₂ molecules.", "Magnetism: no moments survive from a start with parallel spins.", "Band gap (LAK): 3.72 eV, indirect, from a point near k = (0, 0.83, 0.42) to Γ. The least direct gap is 3.91 eV, at Γ. Here k is in the reciprocal axes of the conventional cell."]}, "run_times": {"this_calculation": ["VASP, LAK single point (20 atoms, 24 k-points, spin-polarised, light settings): 5.3 min on 4 vCPUs (AMD EPYC).", "The learned potential PET-OMat, finite-difference Hessian to precondition DFT's relaxation, 2 runs (20 atoms): 11 to 16 s each on 4 vCPUs (AMD EPYC).", "VASP, LAK relaxation, 2 runs (20 atoms): 5.2 min (96 k-points, 3 steps) and 7.2 min (24 k-points, 7 steps) on 16 vCPUs.", "VASP, LAK single point with band energies (20 atoms, 45 k-points, bands at 69 k-points): 4.6 min on 16 vCPUs (Intel Xeon).", "Together these used 4.9 vCPU-hours."]}}